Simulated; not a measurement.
{"formula": "Sb2S3", "space_group": "Pnma", "property": "the elastic constants, and the bulk, shear and Young's moduli", "method": {"name": "small strains, starting from the crystal as relaxed in BEEF-vdW", "program": "VASP 6.6.1", "run_in": "BEEF-vdW", "as_run": ["VASP strained the relaxed crystal, in BEEF-vdW."], "by_quantity": ["bulk modulus: BEEF-vdW, Hill's mean"], "in_general": "The cell is strained slightly along each independent direction, its atoms are relaxed, and the elastic constants are read from the stresses, in the ground state's own method and magnetic order. The moduli are Hill's means for a dense polycrystal at 0 K. They say how a perfect crystal gives at first, and nothing of when it yields or breaks. Our DFT code, VASP or ABINIT gives the forces and stresses, and our own scripts fit the constants to them. Outside our DFT code they also relax the atoms, and they correct VASP's stress for its cutoff.", "caveats": ["The moduli of chains, molecules or separate atoms can depend strongly on how dispersion forces are treated. In our tests on seven such crystals, rVV10 multiplied r²SCAN's bulk modulus by 1.0 to 2.1, most in a noble gas and least in those with hydrogen bonds."]}, "notes": ["VASP strained the relaxed crystal, in BEEF-vdW.", "The moduli of chains, molecules or separate atoms can depend strongly on how dispersion forces are treated. In our tests on seven such crystals, rVV10 multiplied r²SCAN's bulk modulus by 1.0 to 2.1, most in a noble gas and least in those with hydrogen bonds."], "caution": "Some of these results are doubtful; see the notes after them.", "structure": {"cell": {"a": 12.157, "b": 3.896, "c": 11.547}, "sites": [["Sb", "4c", 0.0371, 0.25, 0.1727], ["Sb", "4c", 0.3608, 0.25, 0.9649], ["S", "4c", 0.0476, 0.25, 0.6211], ["S", "4c", 0.1983, 0.25, 0.3126], ["S", "4c", 0.3754, 0.25, 0.5611]], "relaxed_in": "BEEF-vdW", "starting_structure": "a measured one from the Crystallography Open Database"}, "values": {"bulk_modulus_in_GPa": 17, "shear_modulus_in_GPa": 10, "Young's_modulus_in_GPa": 25}, "notes_on_the_results": {"notes": ["Elastic constants in GPa (atoms relaxed under strains of about 1%, x along a and y in the plane of a and b): C₁₁ = 15.6, C₁₂ = 9.4, C₁₃ = 7.7, C₂₂ = 79.0, C₂₃ = 15.7, C₃₃ = 27.4, C₄₄ = 21.3, C₅₅ = 9.3, C₆₆ = 2.8.", "A polycrystal, by Hill's mean: bulk modulus 17.1 GPa, shear modulus 9.7 GPa, Young's modulus 24.5 GPa, Poisson's ratio 0.26. The crystal is so anisotropic that the mean is only a rough guide, since Reuss's and Voigt's bounds put the bulk modulus between 13.3 and 20.9 GPa and the shear modulus between 6.8 and 12.6 GPa."]}, "run_times": {"this_calculation": ["The learned potential PET-OMat, finite-difference Hessian to precondition DFT's relaxation, 7 runs (20 atoms): 12 to 13 s each on 4 vCPUs (AMD EPYC), summing to 87 s.", "VASP, BEEF-vdW relaxation in a fixed cell for the elastic constants, 7 runs (20 atoms, 40 k-points): from 6.2 min (3 steps) to 19 min (8 steps) on 32 vCPUs, summing to 78 min.", "Together these used 42 vCPU-hours."]}}